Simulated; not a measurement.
{"formula": "NaEuHfNbO6", "space_group": "F-43m", "property": "magnetocrystalline anisotropy and orbital moments", "method": {"name": "r²SCAN with spin–orbit coupling, by second variation with a local stand-in for r²SCAN's exchange–correlation kernel in the spins' response", "program": "dft", "known_error": "On insulators of Gd and Eu in our tests, the results that passed our checks missed the measured anisotropy by up to 0.4 meV for each such atom."}, "notes": ["These values belong to the calculated collinear order, which may well not be the real one, and another order would have others.", "The finest k-mesh has 343 points, with 82 empty bands and a smearing of 0.1 eV.", "No self-consistent runs were made, and second variation alone can be far off for an f shell.", "By its cubic symmetry the crystal has no anisotropy of second order.", "The remaining notes are on the crystal's structure and ground state.", "r²SCAN can make the volume of a compound of divalent Eu 5% too small.", "r²SCAN puts europium's filled 4f states too high, so the real gap may be much wider than r²SCAN's.", "r²SCAN can choose the wrong magnetic order, or give one to a crystal that really has none."], "caution": "The crystal's structure or ground state is in some doubt; see the notes after the results.", "values": {"anisotropy_constant_MJ_per_m3": null}, "structure": {"cell": {"a": 8.07}, "sites": [["Na", "4a", 0, 0, 0], ["Eu", "4b", 0.5, 0.5, 0.5], ["Hf", "4c", 0.25, 0.25, 0.25], ["Nb", "4d", 0.75, 0.75, 0.75], ["O", "24g", 0.5048, 0.25, 0.25]], "relaxed_in": "r²SCAN", "starting_structure": "a calculated one from the Materials Project"}, "ground_state": {"method": "r²SCAN", "program": "dft", "energy_above_hull_meV_per_atom": 29, "magnetic_order": "ferromagnetic", "kind_of_order_is_decided_in_this_method": false}, "notes_on_the_results": {"notes": ["None of the figures below is given as a value, since in r²SCAN Eu's f shell has an orbital moment of 0.25 μB against its spin, so it isn't just half filled, and semilocal functionals misjudge f levels that lie so near the Fermi level.", "Spin–orbit coupling is added to the collinear state by second variation. In r²SCAN the spin moments within atomic spheres are Eu 6.80, Nb 0.04 μB. The net spin moment gives μ₀M = 0.62 T. Without spin–orbit coupling, and on a rough k-mesh, the gap is about 0.1 eV.", "Orbital moments within atomic spheres, in second variation, with the spins along a, and positive where parallel to the atom's spin: Eu −0.254 μB.", "The remaining notes are on the crystal's structure and ground state.", "The magnetic order is undecided, since the lowest states are too close to rank with confidence."]}, "run_times": {"this_property": ["r²SCAN single point with force-theorem magnetic anisotropy (10 atoms, 7×7×7 k-mesh, spin-polarised): 46 s on 4 vCPUs (AMD EPYC)."]}}